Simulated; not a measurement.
{"formula": "Ba2PdGa3Ge4", "space_group": "P-4m2", "property": "orbital make-up of the electronic states", "method": {"name": "r²SCAN, with Löwdin's projections of the states", "program": "our DFT code", "known_error": "In our tests on 61 crystals, our DFT code and VASP agreed within 0.05 eV on a centre and 1 point on a share nine times in ten, but another choice of orbitals often changes a share by 10 to 60% of itself, and typically moves a centre by 0.1 eV, or by 0.3 for an early metal's d and 0.7 for a metal's p."}, "notes": ["Our DFT code projects the states on free atoms' orbitals, made orthogonal by Löwdin's method, and our own script averages over energy, so counts and shares are approximate.", "A shell's centre is the mean energy of the middle 80% of its filled states, over all its element's atoms, and its marks are the means around their 10% and 90% points. Its count includes its share of the bonds, so a formally empty shell has one too.", "Energies are from the Fermi level, and states are counted down to −12 eV, or −17 for Ba 5p, Ga 4s, Ga 4p, Ge 4s and Ge 4p. A shell may have gaps between its marks, so its centre is a mean and needn't be a level. Weight in a distant band can pull a mark far out, and the centre too.", "Densities of states are of both spins, and are converged to about 5%, except beside narrow peaks and in dips. Those at the Fermi level are averaged over about 0.1 eV, so beside a steep edge they take in its tail.", "The rest of the states lies in shells that aren't named, such as most elements' outer s, or in no orbital, as between the atoms. Most metals' empty p shells aren't projected on, so their neighbours' counts and shares take in part of that weight.", "The empty d shell of Ba is projected on for the shares, and not for the counts.", "The d shell of Ba is wide enough to take in part of the neighbours' states, so its weight at the Fermi level can be too high.", "These states are calculated without spin–orbit coupling, which would split Ba 5p."], "values": {"filled_shells": {"Ba 5p": {"electrons_per_atom": 5.9, "centre_eV": -13.79, "lower_mark_eV": -14.0, "upper_mark_eV": -12.4}, "Pd 4d": {"electrons_per_atom": 9.4, "centre_eV": -2.94, "lower_mark_eV": -4.1, "upper_mark_eV": -1.5}, "Ga 4s": {"electrons_per_atom": 1.2, "centre_eV": -6.77, "lower_mark_eV": -10.6, "upper_mark_eV": -2.3}, "Ga 4p": {"electrons_per_atom": 2.2, "centre_eV": -4.22, "lower_mark_eV": -10.4, "upper_mark_eV": -1.0}, "Ge 4s": {"electrons_per_atom": 1.4, "centre_eV": -8.48, "lower_mark_eV": -10.9, "upper_mark_eV": -2.9}, "Ge 4p": {"electrons_per_atom": 2.9, "centre_eV": -3.17, "lower_mark_eV": -7.8, "upper_mark_eV": -0.7}}, "states_at_the_fermi_level_per_eV_per_atom": 0.31, "mean_states_per_eV_per_atom_in_ranges_from_the_fermi_level": {"−1.5 to 0 eV": 0.38, "−0.3 to 0 eV": 0.4, "0 to 0.3 eV": 0.35, "0 to 1.5 eV": 0.38}, "shares_at_the_fermi_level_percent": {"Ge 4p": 44, "Ba 5d": 17, "Ga 4p": 14, "Pd 4d": 8, "Ge 4s": 6, "Ga 4s": 5, "the rest": 6}, "states_at_the_fermi_level_per_eV_per_atom_of_its_element": {"Ba 5d": 0.25, "Pd 4d": 0.26, "Ga 4s": 0.056, "Ga 4p": 0.14, "Ge 4s": 0.047, "Ge 4p": 0.33}}, "structure": {"cell": {"a": 4.628, "c": 10.398}, "sites": [["Ba", "2g", 0, 0.5, 0.2473], ["Pd", "1a", 0, 0, 0], ["Ga", "1b", 0.5, 0.5, 0], ["Ga", "2g", 0, 0.5, 0.6259], ["Ge", "1c", 0.5, 0.5, 0.5], ["Ge", "1d", 0, 0, 0.5], ["Ge", "2g", 0, 0.5, 0.8776]], "relaxed_in": "r²SCAN", "starting_structure": "a calculated one from the Alexandria database"}, "ground_state": {"method": "r²SCAN", "program": "our DFT code", "energy_above_hull_meV_per_atom": 93, "magnetic_order": "none"}, "notes_on_the_results": {"notes": ["Within 1.5 eV of the Fermi level the density of states, per eV and atom and averaged over about 0.1 eV, is highest (0.52) at +0.90 eV. Within 1.5 eV of the Fermi level it is lowest (0.26) at +0.55 eV."]}, "run_times": {"this_property": ["Our DFT code, r²SCAN single point with density of states, 2 runs (10 atoms, 256 k-points, 1,372-point k-mesh for the density of states): 33 to 37 s each on 16 vCPUs (AMD EPYC).", "Of these, the runs added for the analysis of the shells (methods run: r²SCAN) used 9.9 vCPU-minutes.", "Of these, the runs added for the analysis of the Fermi level (methods run: r²SCAN) used 8.8 vCPU-minutes.", "A calculation may also rest on runs that weren't added for it."]}}